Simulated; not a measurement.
{"formula": "BaPuTiO6", "space_group": "P-31c", "property": "orbital make-up of the electronic states", "method": {"name": "r²SCAN+U (U = 1 eV on Pu and 1.4 eV on Ti), with Löwdin's projections of the states", "program": "dft", "known_error": "We haven't tested it with a U on an f shell, and without a U another choice of orbitals often changes a share by 10 to 60% of itself, and typically moves a centre by 0.1 eV, or by 0.3 for an early metal's d and 0.7 for a metal's p."}, "notes": ["The DFT code projects the states on free atoms' orbitals, made orthogonal by Löwdin's method, and our own script averages over energy, so counts and shares are approximate.", "A shell's centre is the mean energy of the middle 80% of its filled states, over all its element's atoms, and its marks are the means around their 10% and 90% points. Its count includes its share of the bonds, so a formally empty shell has one too.", "What a shell has below the lowest energy that is counted, as in the 2s bands of N, O and F, is left out, so its count can be short.", "Energies are from the valence-band top, and states are counted down to −12 eV, or −17 for Ba 5p. A shell may have gaps between its marks, so its centre is a mean and needn't be a level. Weight in a distant band can pull a mark far out, and the centre too.", "The U lowers the filled states of the shell that it acts on and raises the empty ones, so these figures depend on its size.", "In reality the 5f states of Pu are much changed by spin–orbit coupling and by correlation, which are left out, so their figures are only a rough guide.", "The shares of the highest filled and the lowest empty state are means over any states that are degenerate with them. Those within 0.3 eV can differ, since a flatter band nearby can outweigh that state.", "The rest of the states lies in shells that aren't named, such as most elements' outer s, or in no orbital, as between the atoms. Most metals' empty p shells aren't projected on, so their neighbours' counts and shares take in part of that weight.", "The empty d shell of Ba is projected on for the shares, and not for the counts.", "The d shells of Ba and Pu are wide enough to take in part of the neighbours' states, so their weight in the filled states can be too high.", "These states are calculated without spin–orbit coupling, which would split Ba 5p.", "The remaining notes are on the crystal's structure and ground state.", "With spin–orbit coupling a gap in r²SCAN+U is usually too narrow, so it needn't be nearer the real one than the gap without.", "r²SCAN+U can choose the wrong magnetic order, or give one to a crystal that really has none."], "caution": "The crystal's structure or ground state is in some doubt; see the notes after the results.", "structure": {"cell": {"a": 5.424, "c": 11.354}, "sites": [["Ba", "2b", 0, 0, 0], ["Pu", "2c", "1/3", "2/3", 0.25], ["Ti", "2d", "2/3", "1/3", 0.25], ["O", "12i", 0.0117, 0.3892, 0.6529]], "relaxed_in": "r²SCAN+U (U = 1 eV on Pu and 1.4 eV on Ti)", "starting_structure": "a calculated one from the Alexandria database"}, "values": {"filled_shells": {"Ba 5p": {"electrons_per_atom": 5.9, "centre_eV": -10.85, "lower_mark_eV": -10.9, "upper_mark_eV": -10.0}, "Pu 6d": {"electrons_per_atom": 1.6, "centre_eV": -3.9, "lower_mark_eV": -4.5, "upper_mark_eV": -2.4}, "Pu 5f": {"electrons_per_atom": 4.7, "centre_eV": -2.08, "lower_mark_eV": -3.7, "upper_mark_eV": -0.3}, "Ti 3d": {"electrons_per_atom": 1.9, "centre_eV": -3.51, "lower_mark_eV": -4.4, "upper_mark_eV": -1.9}, "O 2p": {"electrons_per_atom": 4.7, "centre_eV": -2.78, "lower_mark_eV": -4.3, "upper_mark_eV": -1.2}}, "shares_within_0.3_eV_of_the_valence_band_top_percent": {"Pu 5f": 58, "O 2p": 36, "Ti 3d": 2, "Ba 5d": 1, "the rest": 3}, "shares_within_0.3_eV_of_the_conduction_band_bottom_percent": {"Pu 5f": 72, "O 2p": 20, "Ti 3d": 5, "Ba 5d": 1, "the rest": 3}, "shares_of_the_highest_filled_state_percent": {"Pu 5f": 54, "O 2p": 42, "the rest": 4}, "shares_of_the_lowest_empty_state_percent": {"Pu 5f": 78, "O 2p": 15, "Ti 3d": 4, "Ba 5d": 1, "the rest": 2}, "other_spins_edge_below_the_valence_band_top_eV": 0.78, "other_spins_edge_above_the_conduction_band_bottom_eV": 0.77, "top_and_bottom_have_opposite_spins": false}, "ground_state": {"method": "r²SCAN+U", "program": "dft", "energy_above_hull_meV_per_atom": 93, "magnetic_order": "ferromagnetic", "kind_of_order_is_decided_in_this_method": false}, "notes_on_the_results": {"notes": ["The highest energy at which Ba 5p holds most of the states is −10.69 eV, and the next band begins 6.00 eV above that.", "The remaining notes are on the crystal's structure and ground state.", "The ground state's moments on plutonium are the spins alone, without the orbital moments that spin–orbit coupling brings. The real moments on plutonium, and their order, may be quite different, or they may vanish.", "The magnetic order is undecided, since the lowest states are too close to rank with confidence.", "The gap depends on the order: in r²SCAN+U and on the same k-points, another state, with opposed spins and no net moment, has a gap that is 0.09 eV wider.", "The electrons with a U may settle in several states, and this is the lowest that a search found in this cell."]}, "run_times": {"this_property": ["r²SCAN+U single point with density of states, 2 runs (18 atoms, 108 k-points, 720-point k-mesh for the density of states, spin-polarised): 83 s to 1.8 min each on 16 vCPUs (Intel Xeon).", "Of these, the runs added for the analysis of the shells (methods run: r²SCAN+U) used 22 vCPU-minutes.", "Of these, the runs added for the analysis of the band edges (methods run: r²SCAN+U) used 29 vCPU-minutes.", "A calculation may also rest on runs that weren't added for it."]}}